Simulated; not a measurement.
{"material": "amorphous Ge₁₀Te₉₀", "nominal_atomic_percent": {"Ge": 10.0, "Te": 90.0}, "how_its_cells_were_made": "A learned potential (a NEP) cooled 6 melts of about 100 atoms (starting temperature 1200 K) at 0.7 K/ps, under 0.3 GPa, and another, PET-MAD, annealed them. VASP, in r²SCAN+rVV10 without spin, then relaxed each glass's atoms and volume at 0 K. The melts were cooled under a load, which was chosen to bring six trial glasses near their measured densities. So fast a quench leaves more disorder than a real glass has, and the composition may really crystallise or unmix.", "cell": "Number 1 of 6. One cell's values scatter about the glass's.", "atoms_in_the_cell": {"Ge": 10, "Te": 90}, "structure": {"method": "A learned potential's quench, last relaxed in r²SCAN+rVV10 by our DFT code.", "cubic_cell_side_angstrom": 15.429, "positions_angstrom": {"Ge": [[7.58, 2.27, 6.68], [2.31, 7.32, 9.76], [8.25, 3.4, 3.27], [12.52, 0.95, 7.11], [6.56, 12.4, 12.34], [10.83, 7.51, 1.12], [1.86, 7.03, 5.87], [4.84, 11.28, 3.74], [4.33, 7.81, 1.4], [1.58, 13.1, 5.55]], "Te": [[11.19, 1.07, 11.22], [10.08, 5.16, 3.97], [7.13, 2.7, 10.6], [3.92, 7.66, 7.54], [10.26, 0.69, 8.58], [10.76, 14.01, 0.85], [13.42, 4.74, 10.91], [14.8, 12.66, 14.99], [10.05, 13.05, 13.8], [12.77, 11.87, 11.83], [11.78, 6.93, 8.77], [1.64, 1.18, 13.99], [8.71, 0.12, 5.68], [14.49, 1.9, 8.46], [11.21, 10.76, 5.81], [5.2, 13.82, 3.51], [3.19, 4.45, 2.95], [4.3, 11.21, 12.71], [13.35, 4.73, 6.29], [6.9, 4.53, 1.28], [12.09, 2.56, 5.07], [3.03, 13.63, 13.14], [7.6, 7.86, 9.31], [7.27, 0.58, 12.51], [1.52, 9.81, 10.33], [10.86, 3.76, 11.47], [3.04, 10.81, 5.76], [2.31, 6.58, 0.29], [11.57, 10.22, 1.6], [8.93, 4.66, 14.75], [4.08, 10.46, 1.38], [4.23, 13.87, 0.48], [1.97, 4.15, 11.15], [1.37, 9.13, 4.27], [9.24, 3.96, 7.84], [7.8, 11.45, 6.67], [9.57, 12.03, 2.43], [1.96, 3.89, 8.4], [15.02, 15.1, 10.19], [5.18, 5.25, 11.68], [6.15, 3.32, 4.81], [11.82, 11.82, 9.22], [14.9, 6.69, 2.79], [9.21, 0.99, 3.0], [6.96, 9.92, 4.43], [6.11, 14.21, 10.51], [13.29, 8.76, 12.37], [6.36, 2.24, 14.84], [9.33, 13.0, 9.68], [0.54, 10.09, 0.57], [13.19, 15.19, 14.29], [7.38, 13.53, 14.57], [13.24, 14.59, 5.31], [2.78, 14.78, 7.17], [7.56, 6.07, 7.11], [10.55, 2.65, 0.31], [1.99, 8.66, 13.85], [12.83, 7.25, 4.7], [8.35, 10.83, 11.31], [4.95, 11.76, 9.12], [15.35, 7.04, 7.76], [10.38, 8.27, 6.7], [4.52, 4.85, 7.77], [5.64, 1.81, 8.46], [4.08, 1.19, 0.68], [13.87, 8.22, 0.58], [4.12, 7.85, 11.76], [6.07, 7.53, 14.89], [1.27, 1.88, 3.37], [13.89, 6.06, 13.26], [14.85, 1.03, 1.37], [14.57, 1.32, 12.44], [14.95, 9.68, 8.31], [5.57, 13.22, 6.68], [12.47, 4.24, 1.55], [3.19, 1.71, 11.78], [14.64, 12.57, 6.6], [1.0, 4.48, 4.76], [9.81, 8.95, 14.49], [13.23, 10.16, 4.0], [10.91, 8.13, 11.13], [2.3, 12.7, 9.08], [14.66, 3.51, 15.42], [4.81, 6.7, 3.7], [7.75, 6.34, 11.56], [1.64, 13.63, 3.0], [14.36, 13.26, 2.45], [0.09, 12.67, 12.13], [7.46, 9.82, 0.22], [8.76, 7.3, 2.76]]}}, "density": {"method": "The volume that VASP's r²SCAN+rVV10 gave after the learned potential's quench.", "known_error": "It was about 4% under the measured density in 32 chalcogenide glasses and films.", "g_per_cm3": 5.52}, "thermal_conductivity": {"method": "Calculated by the harmonic theory of Allen and Feldman, in r²SCAN+rVV10 without spin, by our plane-wave PAW DFT code. That relaxed the cell's atoms again at its volume, to 0.003 eV/Å, and found its force constants by perturbation theory, at 300 eV and Γ. They were interpolated to 4×4×4 wavevectors. The long-ranged forces of the Born charges are left out in this cell, and the levels there are smeared by 0.05 eV. A mode's diffusivity sums its couplings to the others by the heat flux, and we gave that sum's delta function a Gaussian's standard deviation of 0.25 meV, which is four spacings of the lower half of the modes. The modes have Bose–Einstein statistics, and the structure is frozen at every temperature. Anharmonicity, the long free paths of sound waves, any electrons' heat and a film's interfaces are left out.", "known_error": "It usually reads low, and it failed its check on changes. For about 35 chalcogenide glasses and films at room temperature, it gave a median of about 0.75 of the measured value, and 0.6 to 1.15 for eight in ten. Most bulk selenides read about 0.7, as did Ge₂Sb₂Te₅, the best-measured film, while one laboratory's films and two Te-rich glasses mostly read high. It followed the changes among bulk Ge–Ga–Se glasses, but among like tellurides it did worse than assuming none. Other temperatures are unchecked, and many such glasses soften or crystallise below 600 K.", "at_300_k_w_per_m_k": 0.126, "along_x_y_and_z_at_300_k_w_per_m_k": [0.12, 0.125, 0.134], "by_temperature_w_per_m_k": {"100 K": 0.12, "150 K": 0.124, "200 K": 0.125, "250 K": 0.126, "300 K": 0.126, "400 K": 0.127, "500 K": 0.127, "600 K": 0.127}, "notes_on_the_results": {"cautions": ["Its response to a field was very uneven, or off by over 10% by the program's estimate, so it was run again without the field."]}}, "run_times": ["r²SCAN+rVV10 relaxation, perturbation theory with a field and Allen–Feldman sums in our DFT code (100 atoms): 4,335 s on 16 vCPUs (AMD EPYC).", "r²SCAN+rVV10 relaxation, perturbation theory and Allen–Feldman sums in our DFT code (100 atoms): 3,273 s on 16 vCPUs (AMD EPYC)."]}